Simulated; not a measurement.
{"formula": "V4O9", "space_group": "C2/m", "property": "a calculation that gave no result", "of": {"calculation": "the electrons' response", "settings": {"functional": "hse06"}}, "method": {"name": "the electrons' response in HSE06, for the crystal as relaxed in r²SCAN+U (U = 1 eV on V)", "program": "dft"}, "notes": ["The remaining notes are on the crystal's structure and ground state.", "r²SCAN+U can choose the wrong magnetic order, or give one to a crystal that really has none.", "A U can give moments to a compound with one d electron that really has none, as it does the metal SrVO₃, and VO₂, whose ions really pair.", "With a U, an order of the d orbitals can distort a crystal far more than it really does."], "caution": "The crystal's structure or ground state is in some doubt; see the notes after the results.", "structure": {"cell": {"a": 8.198, "b": 10.354, "c": 16.524, "beta": 90.28}, "sites": [["V", "4i", 0.1406, 0, 0.3479], ["V", "4i", 0.1555, 0, 0.1069], ["V", "4i", 0.2105, 0, 0.578], ["V", "4i", 0.2222, 0, 0.8767], ["V", "8j", 0.0175, 0.2874, 0.6488], ["V", "8j", 0.0195, 0.2855, 0.8535], ["O", "4i", 0.1207, 0, 0.2512], ["O", "4i", 0.1837, 0, 0.4821], ["O", "4i", 0.1894, 0, 0.0118], ["O", "4i", 0.2419, 0, 0.7809], ["O", "8j", 0.0332, 0.1236, 0.8859], ["O", "8j", 0.0394, 0.1224, 0.6191], ["O", "8j", 0.0402, 0.2859, 0.25], ["O", "8j", 0.1188, 0.3655, 0.094], ["O", "8j", 0.1259, 0.3688, 0.4031], ["O", "8j", 0.1961, 0.3618, 0.6426], ["O", "8j", 0.1996, 0.36, 0.8592]], "relaxed_in": "r²SCAN+U (U = 1 eV on V)", "starting_structure": "a calculated one from the Materials Project"}, "ground_state": {"method": "r²SCAN+U", "program": "dft", "energy_above_hull_meV_per_atom": 1, "magnetic_order": "ferromagnetic", "kind_of_order_is_decided_in_this_method": false}, "notes_on_the_results": {"notes": ["It was stopped before it finished.", "The remaining notes are on the crystal's structure and ground state.", "The crystal's relaxation began in space group Cmcm with 52 atoms in the primitive cell, and didn't keep that symmetry.", "The magnetic order is undecided, since the lowest states are too close to rank with confidence.", "The gap depends on the order: in r²SCAN+U and on the same k-points, another state, with opposed spins and no net moment, has a gap that is 0.08 eV wider."]}, "run_times": {"this_calculation": ["HSE06 single point, unfinished (52 atoms, 16 k-points, spin-polarised): 5.0 h on 16 vCPUs (AMD EPYC)."]}}